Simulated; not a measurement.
{"formula": "Tb4Ni13C4", "space_group": "Cmmm", "property": "orbital make-up of the electronic states", "method": {"name": "r²SCAN, with Löwdin's projections of the states", "program": "our DFT code", "known_error": "In our tests on 61 crystals, our DFT code and VASP agreed within 0.05 eV on a centre and 1 point on a share nine times in ten, but another choice of orbitals often changes a share by 10 to 60% of itself, and typically moves a centre by 0.1 eV, or by 0.3 for an early metal's d and 0.7 for a metal's p."}, "notes": ["Our DFT code projects the states on free atoms' orbitals, made orthogonal by Löwdin's method, and our own script averages over energy, so counts and shares are approximate.", "A shell's centre is the mean energy of the middle 80% of its filled states, over all its element's atoms, and its marks are the means around their 10% and 90% points. Its count includes its share of the bonds, so a formally empty shell has one too.", "Energies are from the Fermi level, and states are counted down to −12 eV, or −17 for Tb 5d and C 2p. A shell may have gaps between its marks, so its centre is a mean and needn't be a level. Weight in a distant band can pull a mark far out, and the centre too.", "Densities of states are of both spins, and are converged to about 5%, except beside narrow peaks and in dips. Those at the Fermi level are averaged over about 0.1 eV, so beside a steep edge they take in its tail.", "The rest of the states lies in shells that aren't named, such as most elements' outer s, or in no orbital, as between the atoms. Most metals' empty p shells aren't projected on, so their neighbours' counts and shares take in part of that weight.", "The d shell of Tb is wide enough to take in part of the neighbours' states, so its weight in the filled states and at the Fermi level can be too high.", "The remaining notes are on the crystal's structure and ground state.", "Tb is calculated as trivalent, with its 4f electrons held in the core, so their moment and levels are left out. Its PAW file is pslibrary's, regenerated with an added f projector that was set by agreement with VASP."], "structure": {"cell": {"a": 11.656, "b": 11.889, "c": 3.843}, "sites": [["Tb", "4g", 0.1528, 0, 0], ["Tb", "4i", 0, 0.3118, 0], ["Ni", "2c", 0.5, 0, 0.5], ["Ni", "4e", 0.25, 0.25, 0], ["Ni", "4g", 0.3775, 0, 0], ["Ni", "8q", 0.1079, 0.1769, 0.5], ["Ni", "8q", 0.1819, 0.3917, 0.5], ["C", "4f", 0.25, 0.25, 0.5], ["C", "4j", 0, 0.0571, 0.5]], "relaxed_in": "r²SCAN", "starting_structure": "a calculated one from the Materials Project"}, "values": {"filled_shells": {"Tb 5d": {"electrons_per_atom": 2.3, "centre_eV": -2.92, "lower_mark_eV": -6.1, "upper_mark_eV": -0.8}, "Ni 3d": {"electrons_per_atom": 8.8, "centre_eV": -2.16, "lower_mark_eV": -3.8, "upper_mark_eV": -0.9}, "C 2p": {"electrons_per_atom": 3.5, "centre_eV": -5.58, "lower_mark_eV": -7.9, "upper_mark_eV": -1.9}}, "states_at_the_fermi_level_per_eV_per_atom": 0.47, "mean_states_per_eV_per_atom_in_ranges_from_the_fermi_level": {"−1.5 to 0 eV": 1.22, "−0.3 to 0 eV": 0.47, "0 to 0.3 eV": 0.51, "0 to 1.5 eV": 0.44}, "shares_at_the_fermi_level_percent": {"Ni 3d": 68, "Tb 5d": 10, "C 2p": 10, "the rest": 13}, "states_at_the_fermi_level_per_eV_per_atom_of_its_element": {"Tb 5d": 0.25, "Ni 3d": 0.52, "C 2p": 0.24}}, "ground_state": {"method": "r²SCAN", "program": "our DFT code", "energy_above_hull_meV_per_atom": 4, "magnetic_order_without_4f_moments": "none"}, "notes_on_the_results": {"notes": ["Within 1.5 eV of the Fermi level the density of states, per eV and atom and averaged over about 0.1 eV, is highest (2.27) at the lower end of that range. Within 1.5 eV of the Fermi level it is lowest (0.33) at +0.55 eV."]}, "run_times": {"this_property": ["Our DFT code, r²SCAN single point with density of states (21 atoms, 225 k-points, 1,088-point k-mesh for the density of states): 91 s on 16 vCPUs (AMD EPYC)."]}}